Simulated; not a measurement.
{"film": "amorphous La₂O₃", "guest": "Y", "method": "Plane-wave PAW DFT in our DFT code, at Γ, in fixed periodic cells with one added atom of the guest. Many starts were proposed by a learned potential, and r²SCAN found every structure here, with a cutoff of 330 eV, coarse grids and a held total spin. Energies are single points at those structures, with a free spin and the program's search for lower electronic states, in r²SCAN, r²SCAN+rVV10 and PBEsol at 570 eV, and in HSE06 and DD-PBE0 at 510 eV. (The cutoffs are smooth, and the program's warnings quote their upper ends, 10% higher.) Another method may prefer another site, spin or path than r²SCAN's. DD-PBE0 is PBE0 with 1/ε∞ of exact exchange, here 0.24. A full shell with a wide gap was tested for a magnetic state only in r²SCAN. There is no spin–orbit coupling, and no thermal or zero-point term. A cell's highest filled and lowest empty Kohn–Sham levels are given where they lie at the guest, shifted for its images, which can put them outside the gap.", "cells": "The film is modelled by 6 periodic cells, with no surface, which were chosen from 9 for a low energy and a wide gap. First the learned potential PET-MAD-S 1.6 quenched them from the melt at a median rate of about 400 K/ps, with springs to keep hot anions from pairing. r²SCAN, in an earlier build of our DFT code, then aged each by keeping whichever of over 100 local disturbances lowered it, and r²SCAN+rVV10 relaxed it to zero stress. This record uses 1 of them. Cell 1 is left out, as its film partly crystallised during the searches. Cell 2 is left out, as its film partly crystallised during the searches.", "check_against_measurements": "We found no measured energy of solution or charge level to check these against. Ten ions' bonds in silica, two silicate glasses and As₂Se₃ were a mean of 3.7% from those in X-ray absorption, and mostly too long, which missed our mark of 3%. The measured ions have compensating charges nearby, which these lack, and six are in a glass of another composition.", "known_errors": "Cells scatter by a median 0.14 eV, and in 10 trials another seed's first search moved the stablest energy by a mean of 0.15 eV (each about 6% of a typical one), and at worst by 0.65 eV. In cells four times as large, 9 energies at charge +1 moved by a mean of 0.02 eV (about 1%), 16 at +2 by 0.10 eV (2%), and 10 at higher charges by 0.25 eV (5%), and at worst by 0.53 eV. About a tenth of charged sites have a potential that is centred away from the guest, and can be further off. VASP's r²SCAN, at the same structures, differed from 21 energies of solution by a mean of 0.04 eV (1.5%). A search twice as hard found a site over 0.1 eV lower for 16 of 81 charges, and ended that much higher for 3. Real films have rarer and deeper sites, and other defects, than a few small cells do, and their density may differ.", "film_alone": {"atoms_in_a_cell": {"La": 42, "O": 63}, "density_g_per_cm3": 6.12, "r²SCAN_permittivity_at_Γ_as_a_median_of_three_cells": {"static": 26.45, "optical": 4.24}, "gap_at_Γ_eV": {"r²SCAN": 3.68, "r²SCAN+rVV10": 3.57, "PBEsol": 3.22, "HSE06": 4.67, "DD-PBE0": 5.32}}, "definitions": "An energy of solution is that of moving one atom from its own crystal (hcp Y, relaxed in each semilocal method on a dense mesh), or from the vacuum, to the lowest site found in a cell. Any electrons go to or from the middle of that method's gap. A real contact sets another Fermi level, and each eV higher adds the charge × 1 eV, so a negative energy needn't mean that the metal dissolves. A charge is the whole cell's, and needn't be the guest's oxidation state. Its images are corrected by Kumagai and Oba's scheme. Charges from 0 to +3 were tried. A learned potential relaxed over 100 starts in a cell, in its voids and its bonds, and at each charge r²SCAN relaxed the lowest few and some others. In cell 2 r²SCAN also started from low sites found there for La, In and Sn. In cell 3 r²SCAN also started from low sites found there for Pt, Mo and Au. The guest replaces no atom, so a slow reaction with the film could end lower. A charge has values only if r²SCAN leaves no loose electron, hole or spin in the film in at least half of the cells, though the film's own bonds may take up or give a pair of electrons. A level under 0 or over the gap lies in a band. Two of the film's atoms count as bonded up to 0.33 Å over their covalent radii's sum, unless both are Si, Ge, B or P and they share two or more N, O or C neighbours. A bond is listed as broken or made only if their distance also changes by over 0.5 Å, and a metal's contacts with metals, Si or Ge aren't listed.", "stablest_charge_at_mid-gap": {"r²SCAN": "+3", "r²SCAN+rVV10": "+3", "PBEsol": "+3", "HSE06": "+3", "DD-PBE0": "+3"}, "its_mean_energy_of_solution_eV": {"from_its_crystal": {"r²SCAN": -4.99, "r²SCAN+rVV10": -5.36, "PBEsol": -4.74}, "from_the_free_atom": {"r²SCAN": -9.1, "r²SCAN+rVV10": -9.69, "PBEsol": -9.35, "HSE06": -9.35, "DD-PBE0": -9.39}}, "references'_moments_μB": {"the_free_atom": 1.0, "an_atom_of_its_crystal": {"r²SCAN": 0.7, "r²SCAN+rVV10": 0.6, "PBEsol": 0.0}}, "methods_agree_on": {"the_sign_from_its_crystal": true, "the_sign_from_the_free_atom": true}, "by_charge": {"+3": {"mean_from_its_crystal_eV": {"r²SCAN": -4.99, "r²SCAN+rVV10": -5.36, "PBEsol": -4.74}, "mean_from_the_free_atom_eV": {"r²SCAN": -9.1, "r²SCAN+rVV10": -9.69, "PBEsol": -9.35, "HSE06": -9.35, "DD-PBE0": -9.39}, "r²SCAN_lowest_sites": {"cell 3": {"from_its_crystal_eV": -4.99, "charge_correction_in_that_eV": 0.48, "film's_bonds_changed": {"broken": {"La–O": 7}, "made": {"La–O": 7}}, "neighbours_Å": "O 2.19, O 2.20, O 2.27, O 2.32, O 2.36, O 2.38", "guest's_Bader_charge_e": 2.17, "cell's_moment_μB": 0, "atoms_within_3.6_Å_of_the_guest_xyz": "O -0.33 -1.43 -1.63; O -1.22 1.61 -0.87; O -1.34 -0.43 1.79; O 1.87 0.63 -1.22; O 1.34 -1.70 0.93; O 0.95 1.49 1.60; La 3.06 0.12 0.85; La -1.14 2.92 1.11; La 0.79 -3.20 -0.82"}}}}, "charges_with_no_value": {"0": "In r²SCAN an electron lies in the film, away from the guest, in most or all of the cells.", "+1": "In r²SCAN an electron lies in the film, away from the guest, in most or all of the cells.", "+2": "In r²SCAN an electron lies in the film, away from the guest, in most or all of the cells."}, "run_times": ["the guest's starting places, by geometry alone: 6 s on 4 vCPUs (AMD EPYC).", "relaxations with a learned potential, and not DFT, 8 runs (106 atoms): 6 to 26 s each on one shared H100.", "relaxations at each charge, in r²SCAN at the searches' cutoff, in our DFT code (106 atoms): 8,319 s on 16 vCPUs (Intel Xeon).", "relaxations at each charge, in r²SCAN at the searches' cutoff, in our DFT code, 2 runs (106 atoms): 1 to 536 s each on 4 vCPUs (AMD EPYC, AMD EPYC 9755).", "single points in r²SCAN, then r²SCAN+rVV10, then PBEsol, with the search for lower states, in our DFT code, 2 runs (105 to 106 atoms): 87 to 226 s each on 8 vCPUs (AMD EPYC, AMD EPYC 9755).", "single points in HSE06, then DD-PBE0, with the search for lower states, in our DFT code (105 atoms): 15 s on one H200.", "relaxations of the film with the guest taken out, in r²SCAN at the searches' cutoff, in our DFT code (105 atoms): 241 s on 4 vCPUs (AMD EPYC 9755).", "single points in r²SCAN, with the search for lower states, in our DFT code (105 atoms): 153 s on 8 vCPUs (AMD EPYC 9755).", "single points in HSE06, then DD-PBE0, with the search for lower states, in our DFT code (106 atoms): 18 s on one H100.", "the free atom in r²SCAN, in our DFT code (1 atoms): 145 s on 8 vCPUs (AMD EPYC).", "the free atom in r²SCAN+rVV10, in our DFT code (1 atoms): 207 s on 8 vCPUs (AMD EPYC).", "the free atom in PBEsol, in our DFT code (1 atoms): 84 s on 8 vCPUs (AMD EPYC).", "the free atom in HSE06, in our DFT code (1 atoms): 171 s on 8 vCPUs (AMD EPYC).", "the free atom in DD-PBE0, in our DFT code (1 atoms): 124 s on 8 vCPUs (AMD EPYC).", "the guest's own crystal, relaxed in r²SCAN, in our DFT code (2 atoms): 64 s on 8 vCPUs (AMD EPYC).", "the guest's own crystal, relaxed in r²SCAN+rVV10, in our DFT code (2 atoms): 63 s on 8 vCPUs (AMD EPYC).", "the guest's own crystal, relaxed in PBEsol, in our DFT code (2 atoms): 26 s on 8 vCPUs (AMD EPYC)."]}